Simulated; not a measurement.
{"formula": "AgBi5Nb4O18", "space_group": "Cm", "property": "orbital make-up of the electronic states", "method": {"name": "r²SCAN, with Löwdin's projections of the states", "program": "our DFT code", "known_error": "In our tests on 61 crystals, our DFT code and VASP agreed within 0.05 eV on a centre and 1 point on a share nine times in ten, but another choice of orbitals often changes a share by 10 to 60% of itself, and typically moves a centre by 0.1 eV, or by 0.3 for an early metal's d and 0.7 for a metal's p."}, "notes": ["Our DFT code projects the states on free atoms' orbitals, made orthogonal by Löwdin's method, and our own script averages over energy, so counts and shares are approximate.", "A shell's centre is the mean energy of the middle 80% of its filled states, over all its element's atoms, and its marks are the means around their 10% and 90% points. Its count includes its share of the bonds, so a formally empty shell has one too.", "What a shell has below the lowest energy that is counted, as in the 2s bands of N, O and F, is left out, so its count can be short.", "Energies are from the valence-band top, and states are counted down to −12 eV, or −17 for Bi 6s. A shell may have gaps between its marks, so its centre is a mean and needn't be a level. Weight in a distant band can pull a mark far out, and the centre too.", "The shares of the highest filled and the lowest empty state are means over any states that are degenerate with them. Those within 0.3 eV can differ, since a flatter band nearby can outweigh that state.", "The rest of the states lies in shells that aren't named, such as most elements' outer s, or in no orbital, as between the atoms. Most metals' empty p shells aren't projected on, so their neighbours' counts and shares take in part of that weight.", "These states are calculated without spin–orbit coupling, which would split Bi 6p.", "The remaining notes are on the crystal's structure and ground state.", "r²SCAN puts Cu's and Ag's filled d levels too high, so such a compound's gap is typically 0.8 to 1.5 eV too narrow, and can close.", "With spin–orbit coupling a gap in r²SCAN is usually too narrow, so it needn't be nearer the real one than the gap without."], "values": {"filled_shells": {"Ag 4d": {"electrons_per_atom": 9.9, "centre_eV": -1.09, "lower_mark_eV": -3.0, "upper_mark_eV": -0.2}, "Bi 6s": {"electrons_per_atom": 1.8, "centre_eV": -8.51, "lower_mark_eV": -10.3, "upper_mark_eV": -1.4}, "Bi 6p": {"electrons_per_atom": 1.3, "centre_eV": -3.98, "lower_mark_eV": -5.6, "upper_mark_eV": -1.7}, "Nb 4d": {"electrons_per_atom": 2.5, "centre_eV": -4.38, "lower_mark_eV": -5.8, "upper_mark_eV": -2.3}, "O 2p": {"electrons_per_atom": 4.9, "centre_eV": -3.05, "lower_mark_eV": -5.4, "upper_mark_eV": -1.2}}, "shares_within_0.3_eV_of_the_valence_band_top_percent": {"Ag 4d": 59, "O 2p": 37, "Nb 4d": 2, "the rest": 1}, "shares_within_0.3_eV_of_the_conduction_band_bottom_percent": {"Nb 4d": 80, "O 2p": 14, "Bi 6p": 3, "the rest": 3}, "shares_of_the_highest_filled_state_percent": {"Ag 4d": 55, "O 2p": 42, "Nb 4d": 1, "the rest": 2}, "shares_of_the_lowest_empty_state_percent": {"Nb 4d": 81, "O 2p": 13, "Bi 6p": 4, "the rest": 2}}, "structure": {"cell": {"a": 5.502, "b": 25.062, "c": 5.548, "beta": 90.82}, "sites": [["Ag", "2a", 0.0002, 0, -0.0003], ["Bi", "2a", 0.4825, 0, 0.538], ["Bi", "4b", 0.0414, 0.3008, 0.5609], ["Bi", "4b", 0.4865, 0.2999, 0.0598], ["Nb", "4b", 0.0022, 0.0837, 0.4867], ["Nb", "4b", 0.5, 0.0849, 0.9927], ["O", "2a", 0.0877, 0, 0.4424], ["O", "2a", 0.4477, 0, 0.9347], ["O", "4b", 0.0815, 0.3434, 0.9502], ["O", "4b", 0.222, 0.0917, 0.1744], ["O", "4b", 0.2238, 0.4317, 0.2484], ["O", "4b", 0.2465, 0.2506, 0.2743], ["O", "4b", 0.2783, 0.2494, 0.7763], ["O", "4b", 0.2974, 0.4339, 0.7417], ["O", "4b", 0.3153, 0.0841, 0.6621], ["O", "4b", 0.4452, 0.343, 0.4717]], "relaxed_in": "r²SCAN", "starting_structure": "a calculated one from the Materials Project"}, "ground_state": {"method": "r²SCAN", "program": "our DFT code", "energy_above_hull_meV_per_atom": 10, "magnetic_order": "none"}, "run_times": {"this_property": ["Our DFT code, r²SCAN single point with density of states (28 atoms, 5×5×5 k-mesh, 1,210-point k-mesh for the density of states): 4.0 min on 16 vCPUs (AMD EPYC)."]}}